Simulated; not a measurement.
{"formula": "C4H12N4O6", "space_group": "C2/c", "property": "Bader charges", "method": {"name": "r²SCAN+rVV10, with Bader's analysis of the density", "program": "our DFT code", "known_error": "In our tests on over 100 crystals, our DFT code's and VASP's mean charges of an element differed by 0.01 e in the median, and by about 0.3 e at most, in perchlorates, where our DFT code's match a calculation with all the electrons."}, "notes": ["Sites are numbered by element in the order of the structure's list, and are given only where an element's atoms differ by 0.05 e or more.", "A Bader charge is not an oxidation state: in a salt it's usually smaller, and in an alloy it also counts how the atoms share the space.", "Our own script averages the atoms' charges, and gives any maximum of the density on a bond between two like atoms of a non-metal or metalloid to those atoms.", "The remaining notes are on the crystal's structure and ground state.", "In a crystal of molecules, the gap in r²SCAN+rVV10 was typically 35 to 45% narrower than by G₀W₀ in our tests."], "structure": {"cell": {"a": 14.353, "b": 5.811, "c": 11.765, "beta": 118.67}, "sites": [["C", "8f", 0.1677, 0.1847, 0.3733], ["C", "8f", 0.2413, 0.1636, 0.6103], ["H", "8f", 0.0837, 0.1055, 0.4683], ["H", "8f", 0.0962, 0.2312, 0.2851], ["H", "8f", 0.1222, 0.3841, 0.4833], ["H", "8f", 0.1841, 0.0025, 0.3692], ["H", "8f", 0.2207, 0.1966, 0.6866], ["H", "8f", 0.2399, 0.5181, 0.3895], ["O", "8f", 0.028, 0.0888, 0.6268], ["O", "8f", 0.0462, 0.46, 0.643], ["O", "8f", 0.1115, 0.3084, 0.9575], ["N", "8f", 0.0119, 0.7131, 0.3951], ["N", "8f", 0.1461, 0.2146, 0.4842]], "relaxed_in": "r²SCAN+rVV10", "starting_structure": "a measured one from the Crystallography Open Database"}, "values": {"mean_charges_e": {"C": 0.29, "H": 0.23, "O": -0.58, "N": -0.12}, "charges_of_unlike_sites_e": {"H1": 0.52, "H2": 0.12, "H3": 0.51, "H4": 0.08, "H5": 0.09, "H6": 0.09, "N1": 0.88, "N2": -1.13}, "mean_basin_volumes_Å3": {"C": 7.9, "H": 4.8, "O": 15.5, "N": 7.8}}, "ground_state": {"method": "r²SCAN+rVV10", "program": "our DFT code", "energy_above_hull_meV_per_atom": 434, "magnetic_order": "none"}, "notes_on_the_results": {"notes": ["The remaining notes are on the crystal's structure and ground state.", "Its volume ends 7% smaller than in the measured structure from which it began. The calculation leaves out thermal and zero-point expansion."]}, "run_times": {"this_property": ["Our DFT code, r²SCAN+rVV10 single point with Bader charges (52 atoms, 108 k-points): 19 s on 16 vCPUs (AMD EPYC)."]}}